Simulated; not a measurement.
{"formula": "Sn(SO3)2", "space_group": "P2_1/c", "property": "point defect", "of": {"defect": "interstitial Sn"}, "method": {"name": "HSE06 supercell at one k-point, with the atoms held where r²SCAN left them after a search in PBEsol, and corrected for its size", "program": "VASP 6.6.1, with our DFT code for the band gap and the permittivities, and pydefect 0.10.1 for the correction"}, "notes": ["Charges from +4 to 0 were calculated, in a supercell of 72 atoms whose images lie 10.0 Å apart. There, at one mean-value k-point, away from Γ, VASP relaxed 19 defect structures with PBEsol, and then, with r²SCAN, the best at each charge that the defect held. A relaxation stops, often at its first step in the second functional, once it is predicted to gain under 4 meV more in the first or 8 meV in the second, and that gain is counted. One that runs out of steps may have up to 50 meV left. The size correction (after Kumagai and Oba) uses a static permittivity of 5.1 to 9.1 by axis.", "Each charge's spin was chosen at a k-point that splits degenerate levels, and in PBEsol unless another came close there, so a higher one may be the true one. Only its likeliest places were calculated, so a lower one may have been missed. Only the nearest neighbours are listed, so longer bonds may be left out.", "The remaining notes are on the crystal's structure and ground state.", "The gap in r²SCAN is typically 20 to 30% too narrow, by our tests."], "caution": "Some of these results are doubtful; see the notes after them.", "structure": {"cell": {"a": 4.734, "b": 8.421, "c": 7.083, "beta": 114}, "sites": [["Sn", "2a", 0, 0, 0], ["S", "4e", 0.3432, 0.1589, 0.7092], ["O", "4e", 0.0859, 0.0769, 0.7522], ["O", "4e", 0.2746, 0.1619, 0.2107], ["O", "4e", 0.3693, 0.6511, 0.581]], "relaxed_in": "r²SCAN", "starting_structure": "a guess, made by putting other elements into another crystal's structure, and relaxing or resizing it with learned potentials"}, "values": {"host_band_gap_eV": 4.38, "stable_charges": [4, 3, 2, 0], "further_charges_may_be_stable": true, "transition_levels": [{"charges": "+4/+3", "above_valence_band_eV": 0.17, "below_conduction_band_eV": 4.21}, {"charges": "+3/+2", "above_valence_band_eV": 0.23, "below_conduction_band_eV": 4.14}, {"charges": "+2/0", "above_valence_band_eV": 2.11, "below_conduction_band_eV": 2.26}]}, "ground_state": {"method": "r²SCAN", "program": "our DFT code", "energy_above_hull_meV_per_atom": 53, "magnetic_order": "none"}, "notes_on_the_results": {"notes": ["VASP then ran HSE06 on five of the defect's structures and on the perfect cell, with the atoms held. Those are the states that were stable in r²SCAN or might become so, and the hybrid hasn't tested any other charge. The valence-band top is the perfect cell's highest level, moved by r²SCAN's step from its k-point to the true top, and the gap of 4.4 eV is HSE06's by our DFT code. These values leave out spin–orbit coupling, which hardly changes the ground state's gap.", "As the Fermi level rises through the gap, the defect's charge goes from +4 to +3, then +2, then 0. (+4/+3) lies 0.17 eV above the valence-band top and 4.21 eV below the conduction-band bottom. (+3/+2) lies 0.23 eV above the valence-band top and 4.14 eV below the conduction-band bottom. (+2/0) lies 2.11 eV above the valence-band top and 2.26 eV below the conduction-band bottom. It takes more than one electron at once (negative U), and there the charge +1 lies 0.63 eV higher. No negative state was found to be stable in the gap.", "Counting from the valence-band top, the study from r²SCAN's energies, in the same gap, has (+4/+3) at 0.21 eV; (+3/+2) at 0.36 eV; (+2/0) at 2.12 eV.", "At a charge of +2, it has 4 O at 2.35 to 2.56 Å and 2 S at 2.73 to 2.81 Å. At a charge of +3, with one unpaired electron and 44% of the atoms' spin on one Sn and one S, it has 5 O at 2.32 to 2.77 Å and 2 S at 2.62 to 2.68 Å. At a charge of 0, it has 4 O at 2.21 to 2.65 Å, and one O atom has moved 1.9 Å off its site. At a charge of +4, it has 4 O at 2.18 to 2.61 Å and 2 S at 2.52 Å.", "No run was made at a negative charge, since the search stops where PBEsol shows no level of the defect's own for more electrons, so such a state isn't ruled out. That near the valence-band top, and at so high a charge, (+4/+3) and (+3/+2) may not lie in the gap at all, given the error of the correction for the cell's size.", "The charge +3 is stable by only 0.03 eV, which is within this method's error, so it may not be stable at all. In the study in r²SCAN, the last hole at a charge of +4 and +3 is bound hardly more deeply, if at all, than one that traps itself in the perfect crystal, which gains 1.05 eV with its self-interaction avoided. So it may belong or pass to the host, and those charges may not be stable. HSE06 often makes so wide a gap too narrow, by a few tenths of an eV or, in the widest, by over 2 eV, so levels may lie further from one edge or both than is given, and one just inside the true gap may be missed."], "on_the_method": {"known_error": "This sort of defect wasn't checked systematically, but donors' levels deeper than 0.1 eV were 0.3 eV from measured ones on average, and anion vacancies' 0.5 eV."}}, "run_times": {"this_property": ["Our DFT code, r²SCAN single point (18 atoms, 40 k-points): 17 s on 4 vCPUs (Intel Xeon).", "Our DFT code, HSE06 single point with band energies (18 atoms, 24 k-points, bands at 2 k-points): 40 s on 16 vCPUs (AMD EPYC).", "Our DFT code, r²SCAN single point with band energies (18 atoms, 72 k-points, bands at 4 k-points): 32 s on 4 vCPUs (Intel Xeon).", "Our DFT code, r²SCAN DFPT Γ-point phonons, permittivity and Born charges with their ground state (18 atoms, 40 k-points, further k-points of its own for the field's response): 29 s on 16 vCPUs (AMD EPYC).", "pydefect, finite-size charge corrections, 23 runs: 2 to 4 s each on 4 vCPUs (AMD EPYC), summing to 68 s.", "Its runs, timed or not, include those on the perfect crystal, and the semilocal search for the defect's structures."]}}